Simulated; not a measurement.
{"formula": "ZrAu5", "space_group": "P-62m", "property": "plasma frequency and Fermi velocity", "method": {"name": "r²SCAN", "program": "The DFT code and BoltzTraP2 26.3.1", "known_error": "In our tests on 28 metals, its plasma frequencies missed the measured ones by 13% in the median and were mostly too high, most of all in the magnets Fe and FeSn, at 1.7 and 2.6 times the measured."}, "notes": ["BoltzTraP2 interpolated the bands from 370 irreducible k-points. The sums over the Fermi surface are at 300 K, without spin–orbit coupling. The plasma frequency is Drude's, unscreened. All electrons are taken to have one mean free path λ, which isn't calculated. Correlations that make electrons heavier are left out."], "values": {"plasma_frequency_eV": 5.15, "rms_fermi_velocity_1e5_m_per_s": 5.14, "resistivity_times_mean_free_path_1e-16_ohm_m2": 11.3, "lowest_plasma_frequency_eV": 5.12, "highest_plasma_frequency_eV": 5.2, "resistivity_times_mean_free_path_along_best_axis_1e-16_ohm_m2": 10.3, "resistivity_times_mean_free_path_along_worst_axis_1e-16_ohm_m2": 11.8}, "structure": {"cell": {"a": 5.028, "c": 4.952}, "sites": [["Zr", "1a", 0, 0, 0], ["Au", "2c", "1/3", "2/3", 0], ["Au", "3g", 0.3258, 0, 0.5]], "relaxed_in": "r²SCAN", "starting_structure": "a calculated one from the Alexandria database"}, "ground_state": {"method": "r²SCAN", "program": "dft", "energy_above_hull_meV_per_atom": 54, "magnetic_order": "none"}, "notes_on_the_results": {"notes": ["The plasma frequency is 5.12 eV in the ab plane and 5.20 along c, with a root mean square of 5.15. On their own k-mesh, these sums have 0.69 states per eV and atom at the Fermi level.", "The resistivity times λ is 11.8 × 10⁻¹⁶ Ω m² in the ab plane and 10.3 along c, with a harmonic mean of 11.3."]}, "run_times": {"this_property": ["r²SCAN single point with band energies, 4 runs (6 atoms, 8×8×8 k-mesh): from 16 s (bands at 72 k-points) to 39 s (bands at 320 k-points) on 4 vCPUs (AMD EPYC), summing to 1.9 min.", "r²SCAN single point with band energies (6 atoms, 8×8×8 k-mesh, bands at 370 k-points): 9 s on 16 vCPUs (AMD EPYC).", "BoltzTraP2, band interpolation and Boltzmann transport, 3 runs (6 atoms, 3 bands): from 10 s (370 irreducible k-points) to 11 s (147 irreducible k-points) on 4 vCPUs (AMD EPYC), summing to 32 s.", "Together these used 12 vCPU-minutes."]}}